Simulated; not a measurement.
{"formula": "CaSO4", "space_group": "Cmcm", "property": "Bader charges", "method": {"name": "r²SCAN, with Bader's analysis of the density", "program": "our DFT code", "known_error": "In our tests on over 100 crystals, our DFT code's and VASP's mean charges of an element differed by 0.01 e in the median, and by about 0.3 e at most, in perchlorates, where our DFT code's match a calculation with all the electrons."}, "notes": ["A Bader charge is not an oxidation state: in a salt it's usually smaller, and in an alloy it also counts how the atoms share the space.", "Our own script averages the atoms' charges, and gives any maximum of the density on a bond between two like atoms of a non-metal or metalloid to those atoms.", "The remaining notes are on the crystal's structure and ground state.", "The gap in r²SCAN is typically 20 to 30% too narrow, by our tests."], "structure": {"cell": {"a": 7.005, "b": 6.204, "c": 7.012}, "sites": [["Ca", "4c", 0, 0.1494, 0.25], ["S", "4c", 0, 0.6531, 0.25], ["O", "8f", 0, 0.2037, 0.5812], ["O", "8g", 0.1702, 0.5121, 0.25]], "relaxed_in": "r²SCAN", "starting_structure": "a measured one from the Crystallography Open Database"}, "values": {"mean_charges_e": {"Ca": 1.69, "S": 4.1, "O": -1.45}, "mean_basin_volumes_Å3": {"Ca": 11.8, "S": 3.3, "O": 15.3}}, "ground_state": {"method": "r²SCAN", "program": "our DFT code", "energy_above_hull_meV_per_atom": 0, "magnetic_order": "none"}, "run_times": {"this_property": ["Our DFT code, r²SCAN single point with Bader charges (12 atoms, 256 k-points): 10 s on 4 vCPUs (AMD EPYC)."]}}